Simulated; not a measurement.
{"formula": "AgBrCl6", "space_group": "P-1", "property": "electric field gradients and quadrupole couplings", "method": {"name": "r²SCAN+rVV10", "program": "dft", "known_error": "In our tests on 74 crystals, 83 quadrupole couplings of various elements lay typically 10% from the measured ones, and within 25% four times in five, though small ones can be far off."}, "notes": ["The gradients are for atoms at rest. Vzz is the tensor's principal value of largest size. A coupling is the size of eQVzz/h, for the isotope's tabulated quadrupole moment Q (Stone, IAEA, INDC(NDS)-0833, 2021). A site's number counts its element's sites in the structure's order.", "The remaining notes are on the crystal's structure and ground state.", "r²SCAN+rVV10 puts Cu's and Ag's filled d levels too high, so such a compound's gap is typically 1 to 2 eV too narrow, and can close."], "caution": "The crystal's structure or ground state is in some doubt; see the notes after the results.", "values": {"sites": {"Ag": {"Vzz_1e21_V_per_m2": -7.01, "asymmetry": 0.21}, "Br": {"Vzz_1e21_V_per_m2": -109, "asymmetry": 0.01, "isotope": "79Br", "quadrupole_coupling_size_MHz": 812, "highest_NQR_line_MHz": 406}, "Cl1": {"Vzz_1e21_V_per_m2": 51.9, "asymmetry": 0.11, "Vzz_axis": "towards a neighbouring Cl", "isotope": "35Cl", "quadrupole_coupling_size_MHz": 102, "highest_NQR_line_MHz": 51.4}, "Cl2": {"Vzz_1e21_V_per_m2": 25.0, "asymmetry": 0.47, "Vzz_axis": "towards a neighbouring Br", "isotope": "35Cl", "quadrupole_coupling_size_MHz": 49.5, "highest_NQR_line_MHz": 25.6}, "Cl3": {"Vzz_1e21_V_per_m2": 28.9, "asymmetry": 0.34, "Vzz_axis": "towards a neighbouring Br", "isotope": "35Cl", "quadrupole_coupling_size_MHz": 57.0, "highest_NQR_line_MHz": 29.1}}}, "structure": {"cell": {"a": 3.949, "b": 7.937, "c": 6.817, "alpha": 100.22, "beta": 86.48, "gamma": 75.19}, "sites": [["Ag", "1a", 0, 0, 0], ["Br", "1c", 0, 0.5, 0], ["Cl", "2i", 0.0451, 0.8856, 0.556], ["Cl", "2i", 0.3923, 0.1943, 0.9157], ["Cl", "2i", 0.2483, 0.5554, 0.7002]], "relaxed_in": "r²SCAN+rVV10", "starting_structure": "a calculated one from the Alexandria database"}, "ground_state": {"method": "r²SCAN+rVV10", "program": "dft", "energy_above_hull_meV_per_atom": 85, "magnetic_order": "none"}, "notes_on_the_results": {"notes": ["By Löwdin's projections, Cl1's p orbital along the axis of Vzz holds 1.10 electrons, and the two across it 1.97 each on average; Cl2's p orbital along the axis of Vzz holds 1.49 electrons, and the two across it 1.92 each on average; Cl3's p orbital along the axis of Vzz holds 1.42 electrons, and the two across it 1.94 each on average. These counts move charge from anions to cations, so they compare only between sites with like neighbours, and to about 0.03 electron. In our tests such counts followed large changes of a gradient, but not always those of about 10%.", "The remaining notes are on the crystal's structure and ground state.", "The crystal's relaxation moved far from the starting structure.", "The crystal's strongest bonds, judged by their lengths, formed chains before its relaxation, and now form a three-dimensional network."]}, "run_times": {"this_property": ["r²SCAN+rVV10 single point with electric field gradients (8 atoms, 192 k-points): 12 s on 16 vCPUs (Intel Xeon).", "r²SCAN+rVV10 single point (8 atoms, 192 k-points): 13 s on 16 vCPUs (Intel Xeon).", "Together these used 6.7 vCPU-minutes."]}}